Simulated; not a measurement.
{"formula": "LaCuOS", "space_group": "P4/nmm", "property": "relaxed structure and ground state", "method": {"name": "vdW-DF-cx", "program": "VASP 6.6.1", "in_general": "The crystal is relaxed with density functional theory in VASP, a plane-wave PAW code, using vdW-DF-cx, a nonlocal van der Waals functional, with spin. DFT starts from a learned potential's guess (PET-MAD or PET-OMat) where that lies near the starting structure, and from the starting structure too where the guess goes far. A few collinear magnetic orders are tried wherever a moment survives, and the relaxation keeps the starting symmetry unless such an order lowers it. All this is at 0 K, for perfectly ordered crystals, without zero-point energy, spin–orbit coupling or a Hubbard U. VASP gives the energies, forces and stresses, and our own optimiser moves the atoms and the cell, with the stress corrected for the finite cutoff."}, "structure": {"origin_choice": 2, "cell": {"a": 3.952, "c": 8.371}, "sites": [["La", "2c", 0.25, 0.25, 0.3489], ["Cu", "2a", 0.75, 0.25, 0], ["O", "2b", 0.75, 0.25, 0.5], ["S", "2c", 0.25, 0.25, 0.8376]], "relaxed_in": "vdW-DF-cx", "starting_structure": "a measured one from the Crystallography Open Database", "before_relaxation": {"space_group": "P4/nmm", "origin_choice": 2, "cell": {"a": 3.996, "c": 8.517}, "sites": [["La", "2c", 0.25, 0.25, 0.3522], ["Cu", "2a", 0.75, 0.25, 0], ["O", "2b", 0.75, 0.25, 0.5], ["S", "2c", 0.25, 0.25, 0.839]]}}, "values": {"volume_Å3_per_atom": 16.34, "density_g_per_cm3": 6.36, "formation_energy_eV_per_atom": -2.155, "band_gap_eV": 1.63, "least_direct_gap_eV": 1.63, "magnetic_order": "none"}, "measured": ["Measured at an unlisted temperature: a = 3.996 Å and c = 8.517 Å (Ueda and Hosono, Thin Solid Films 411, 115, 2002; COD 1532334). The relaxed volume is 3.9% smaller. In the measured cell, the relaxed fractional coordinates put every atom within 0.03 Å of its measured place."], "notes_on_the_results": {"notes": ["Relaxed LaCuOS: space group P4/nmm, 8 atoms in the primitive cell, 16.34 Å³ per atom, 6.36 g/cm³", "Neighbours: La has 4 O at 2.35 Å and 4 S at 3.20 Å. Cu has 4 S at 2.40 Å and 4 Cu at 2.79 Å [CuS₄ tetrahedron]. O has 4 La at 2.35 Å. S has 4 Cu at 2.40 Å and 4 La at 3.20 Å. The shortest La–Cu distance is 3.53 Å and La–La 3.77 Å.", "Formation energy: −2.155 eV per atom, from double hcp La (space group P6_3/mmc), fcc Cu (space group Fm-3m), O₂ molecules and orthorhombic S₈ (space group Fddd).", "Magnetism: no moments survive from a start with parallel spins.", "Band gap (vdW-DF-cx): 1.63 eV, direct, at Γ."]}, "run_times": {"this_calculation": ["VASP, vdW-DF-cx single point, 2 runs (8 atoms): 39 s (75 k-points, spin-polarised, light settings) and 62 s (144 k-points) on 16 vCPUs (AMD EPYC).", "The learned potential PET-OMat, finite-difference Hessian to precondition DFT's relaxation (8 atoms): 11 s on 4 vCPUs (AMD EPYC).", "VASP, vdW-DF-cx relaxation (8 atoms, 75 k-points, 3 steps): 95 s on 16 vCPUs (AMD EPYC).", "VASP, vdW-DF-cx single point with band energies (8 atoms, 64 k-points, bands at 66 k-points): 69 s on 16 vCPUs (AMD EPYC).", "Together these used 71 vCPU-minutes."]}}